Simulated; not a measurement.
{"formula": "Ba3Ru2O9", "space_group": "R-3c", "property": "Bader charges", "method": {"name": "r²SCAN, with Bader's analysis of the density", "program": "our DFT code", "known_error": "In our tests on over 100 crystals, our DFT code's and VASP's mean charges of an element differed by 0.01 e in the median, and by about 0.3 e at most, in perchlorates, where our DFT code's match a calculation with all the electrons."}, "notes": ["Sites are numbered by element in the order of the structure's list, and are given only where an element's atoms differ by 0.05 e or more.", "A Bader charge is not an oxidation state: in a salt it's usually smaller, and in an alloy it also counts how the atoms share the space.", "Our own script averages the atoms' charges, and gives any maximum of the density on a bond between two like atoms of a non-metal or metalloid to those atoms.", "Electrons between the atoms, as in an electride, count as an atom's unless the density has a maximum there.", "The remaining notes are on the crystal's structure and ground state.", "Without a U, r²SCAN can turn an insulating oxide or halide with moments into a metal.", "r²SCAN can give a metal moments that are too large, or that the real one lacks, and can choose the wrong order."], "caution": "The crystal's structure or ground state is in some doubt; see the notes after the results.", "structure": {"cell": {"a": 10.013, "c": 13.894}, "sites": [["Ba", "18e", 0.3329, 0, 0.25], ["Ru", "12c", 0, 0, 0.1476], ["O", "18e", 0.853, 0, 0.25], ["O", "36f", 0.0003, 0.1613, 0.4126]], "relaxed_in": "r²SCAN", "starting_structure": "a calculated one from the Alexandria database"}, "values": {"mean_charges_e": {"Ba": 1.64, "Ru": 2.15, "O": -1.03}, "charges_of_unlike_sites_e": {"O1": -1.13, "O2": -0.98}, "mean_basin_volumes_Å3": {"Ba": 22.3, "Ru": 9.4, "O": 12.8}}, "ground_state": {"method": "r²SCAN", "program": "our DFT code", "energy_above_hull_meV_per_atom": 0, "magnetic_order": "ferromagnetic"}, "notes_on_the_results": {"notes": ["The remaining notes are on the crystal's structure and ground state.", "The Ru ions lie on a symmetry axis and, by a rough count from the net moment, may have their d level partly filled. Uniform strains that split it led to no clearly lower state, but no run started from a Jahn–Teller distortion that alternates from ion to ion. So r²SCAN could have missed a gap that needs such a distortion, or an order of the orbitals or charges.", "The ground state leaves out spin–orbit coupling, which is strong on Ru, and can change or remove the moments, and with them the order and any gap."]}, "run_times": {"this_property": ["Our DFT code, r²SCAN single point with Bader charges (28 atoms, 256 k-points, spin-polarised): 46 s on 16 vCPUs (AMD EPYC)."]}}